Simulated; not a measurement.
{"formula": "Na5CuO4", "space_group": "P4/nmm", "property": "refractive index and optical absorption", "method": {"name": "r²SCAN by independent particles, moved to HSE06's gap, without excitons, local fields, phonons or spin–orbit coupling", "program": "dft"}, "notes": ["The onsets share the error of HSE06's gap. In our one test on a compound with trivalent Cu, Ag or Au, the mixed-valent AgO, HSE06's gap was a few tenths of an eV narrower than the measured one, though it often overstates other metals' gaps between d levels.", "The remaining notes are on the crystal's structure and ground state.", "In our tests on oxides and fluorides of Cu or Ag that is beyond divalent, the gap in r²SCAN was typically 45 to 65% narrower than HSE06's, which may itself be too wide."], "caution": "Some of these results are doubtful; see the notes after them.", "values": {"refractive_index_at_long_wavelengths": 1.87, "electronic_permittivity": 3.49, "refractive_index_at_589_nm": 1.98, "refractive_index_at_589_nm_by_polarisation": {"across c": 2.12, "along c": 1.68}, "birefringence_at_long_wavelengths": 0.326, "birefringence_at_589_nm": 0.432, "abbe_number": null, "onset_of_direct_absorption_at_1_per_μm_eV": 2.77, "onset_above_band_gap_eV": 0.7, "onset_of_direct_absorption_at_10_per_μm_eV": 3.07, "direct_absorption_at_589_nm_per_μm": 0, "efficiency_of_an_ideal_solar_cell_0.5_μm_thick_by_direct_absorption_percent": 5.5}, "structure": {"origin_choice": 2, "cell": {"a": 7.962, "c": 3.805}, "sites": [["Na", "2a", 0.75, 0.25, 0], ["Na", "8j", 0.065, 0.065, 0.2587], ["Cu", "2c", 0.25, 0.25, 0.763], ["O", "8i", 0.25, 0.0176, 0.7627]], "relaxed_in": "r²SCAN", "starting_structure": "a calculated one from the Alexandria database"}, "ground_state": {"method": "r²SCAN", "program": "dft", "energy_above_hull_meV_per_atom": 50, "magnetic_order": "none"}, "notes_on_the_results": {"notes": ["The shift to HSE06's gap, of 1.22 eV, is probably set by d or f levels. It would then be false for the other transitions, and this spectrum far from the real one.", "Every transition is moved up by 1.22 eV, which makes the least direct gap 2.08 eV, as in HSE06. That is also its band gap.", "The transition across r²SCAN's least direct gap, at Γ, is forbidden or nearly so: its Kane energy 2|p|²/m is under 0.01 eV. The first transition at that point whose mean Kane energy is 1 eV or more lies 2.52 eV higher.", "Direct absorption that is under 1 per μm, but can still matter in a thick piece, begins at the least direct gap of 2.08 eV.", "Some polarisation reaches 1 per μm at 2.76 eV, and at 2.90 eV all of them do, a spread of 0.14 eV. By axis, it is first reached at 2.76 eV across c and 2.90 eV along c.", "Up to 9 eV, the mean ε₂, smoothed by 0.1 eV, has 5 peaks, of which the lowest in energy and the most prominent are 0.95 at 3.1 eV, 4.2 at 3.7 eV, 6.5 at 5.4 eV and 3.7 at 7.9 eV.", "The mean index rises by 0.1267 from 656 to 486 nm, for an Abbe number of 7.8, which doesn't count, since the crystal absorbs at or near those wavelengths.", "Sunlight (AM1.5G) offers 12.9 mA/cm² above the band gap of 2.08 eV, of which a film 500 nm thick on a mirror, with no reflection at its front, absorbs 3.4. With only the radiative loss of a perfect absorber with that gap, a film's efficiency would be 5.5%. That is as uncertain as the absorption near the edge.", "The shift exceeds the gap that it corrects, so the strength of the absorption near the edge is uncertain.", "If this gap lies between the filled and the empty d levels of Cu, HSE06 may overstate it, since in pyrite it sets such levels over 1 eV farther apart than GW does (Zhang and Jiang, 2021, Front. Chem. 9, 747972). The onsets would then be too high, and the index too low.", "In hindsight, the test on AgO probably shows no error of HSE06's.", "The remaining notes are on the crystal's structure and ground state.", "Learned potentials relaxed some other structures of this formula and put them higher, and DFT didn't calculate them, so one may still be lower."], "on_the_method": {"known_error": "In our test on pyrite, in which so large a shift was set by d levels, this method put the edge of absorption over 1 eV too high."}}, "run_times": {"this_property": ["HSE06 single point (20 atoms, 64 k-points): 32 s on 16 vCPUs (Intel Xeon).", "r²SCAN single point with independent-particle optics (20 atoms, 160 k-points, 80-point k-mesh for the optics, 143 bands, k·p interpolation between the k-points): 77 s on 4 vCPUs (Intel Xeon).", "r²SCAN single point with independent-particle optics (20 atoms, 160 k-points, 1 k-point for the optics, 26 empty bands): 24 s on 4 vCPUs (Intel Xeon).", "Together these used 15 vCPU-minutes."]}}